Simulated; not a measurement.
{"formula": "C13H9N3O4Se", "space_group": "P-1", "property": "spin–orbit splittings at the band edges", "method": {"name": "r²SCAN with spin–orbit coupling", "program": "dft", "known_error": "In our tests on 11 semiconductors with no atom heavier than tellurium, r²SCAN's split-off energies were typically 5% under the measured ones (in Carrier and Wei, arXiv:cond-mat/0403409), while its gaps are usually too narrow, and its spin splittings have had only one test against measurement (Sakano et al., arXiv:1205.3005)."}, "notes": ["The bands, and so the gap, were made self-consistent with spin–orbit coupling, with no atom moved.", "The crystal has an inversion, which with time reversal keeps every level twofold, so no band's spins are split.", "Coordinates of k are in the reciprocal axes of the conventional cell.", "The remaining notes are on the crystal's structure and ground state.", "In a crystal of molecules, the gap in r²SCAN+rVV10 was typically 35 to 45% narrower than by G₀W₀ in our tests."], "values": {"r²SCAN_gap_without_the_coupling_eV": 2.34, "r²SCAN_gap_with_the_coupling_eV": 2.34, "valence_top_at": "zone-boundary point k = (0, 0.5, 0)", "conduction_bottom_at": "near k = (0.25, −0.42, 0.21)", "valence_spin_splitting_meV": 0, "valence_spin_splitting_coefficient_α_eV_Å": 0, "conduction_spin_splitting_meV": 0, "conduction_spin_splitting_coefficient_α_eV_Å": 0}, "structure": {"cell": {"a": 6.56, "b": 6.749, "c": 14.837, "alpha": 97.04, "beta": 94.76, "gamma": 109.45}, "sites": [["C", "2i", 0.0068, 0.159, 0.1446], ["C", "2i", 0.0462, 0.3453, 0.739], ["C", "2i", 0.0386, 0.6658, 0.1784], ["C", "2i", 0.0571, 0.1711, 0.2406], ["C", "2i", 0.0877, 0.6805, 0.3423], ["C", "2i", 0.1723, 0.1881, 0.0917], ["C", "2i", 0.2613, 0.7076, 0.18], ["C", "2i", 0.2805, 0.2119, 0.2793], ["C", "2i", 0.3108, 0.721, 0.3422], ["C", "2i", 0.3906, 0.225, 0.1299], ["C", "2i", 0.3991, 0.7375, 0.2602], ["C", "2i", 0.446, 0.2348, 0.2217], ["C", "2i", 0.4589, 0.7424, 0.4269], ["H", "2i", 0.0643, 0.3594, 0.8859], ["H", "2i", 0.0177, 0.6673, 0.4058], ["H", "2i", 0.1595, 0.8714, 0.8847], ["H", "2i", 0.1382, 0.1827, 0.0186], ["H", "2i", 0.2186, 0.3778, 0.7378], ["H", "2i", 0.3901, 0.7449, 0.749], ["H", "2i", 0.4275, 0.2221, 0.7404], ["H", "2i", 0.4801, 0.7516, 0.5558], ["H", "2i", 0.514, 0.2449, 0.0841], ["O", "2i", 0.232, 0.7, 0.0237], ["O", "2i", 0.3506, 0.2444, 0.5744], ["O", "2i", 0.3662, 0.7432, 0.5027], ["O", "2i", 0.451, 0.2546, 0.9041], ["N", "2i", 0.0871, 0.8505, 0.6999], ["N", "2i", 0.3133, 0.2252, 0.3699], ["N", "2i", 0.3541, 0.7188, 0.094], ["Se", "2i", 0.0554, 0.1829, 0.4111]], "relaxed_in": "r²SCAN+rVV10", "starting_structure": "a measured one from the Crystallography Open Database"}, "ground_state": {"method": "r²SCAN+rVV10", "program": "dft", "energy_above_hull_meV_per_atom": 359, "magnetic_order": "none"}, "notes_on_the_results": {"notes": ["Without the coupling, neither edge is a threefold level that lies clear of the other bands, so no split-off energy is given.", "The remaining notes are on the crystal's structure and ground state.", "Its volume ends 7% smaller than in the measured structure from which it began. The calculation leaves out thermal and zero-point expansion."]}, "run_times": {"this_property": ["r²SCAN single point, 2 runs (60 atoms): 14 s (18 k-points) and 45 s (72 k-points) on 16 vCPUs (Intel Xeon).", "r²SCAN single point with band energies, 2 runs (60 atoms, 18 k-points): 37 s (bands at 66 k-points) and 62 s (bands at 90 k-points) on 16 vCPUs (Intel Xeon).", "r²SCAN+SOC single point with band energies (60 atoms, 18 k-points, with a search for the band edges over many further k-points): 35 s on 16 vCPUs (Intel Xeon).", "Together these used 51 vCPU-minutes."]}}